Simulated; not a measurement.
{"formula": "Cu3Au", "space_group": "Pm-3m", "property": "Seebeck coefficient against doping and temperature", "of": {"carriers": "holes"}, "method": {"name": "Boltzmann equation at a constant relaxation time, on r²SCAN's bands with spin–orbit coupling", "program": "The DFT code and BoltzTraP2 26.3.1", "known_error": "In our tests on six undoped semimetals at 300 K, it had the wrong sign in four, and missed the measured coefficients by 9 to 177 μV/K. In later tests with the DFT code on ScAs and WSi₂, whose bands overlap by over 1 eV, it had the right signs, and missed their small coefficients by up to 7 μV/K. Our only test on a doped crystal whose bands overlap by over 0.1 eV in r²SCAN was Cu₃SbSe₄, which is really a semiconductor, and there it missed measured coefficients by up to 340 μV/K."}, "notes": ["Each mass is that of one parabolic band with as many holes and the same conductivity or Seebeck coefficient. Those are of the holes alone, and count the undoped crystal's own among them.", "While one sign of carrier conducts, the coefficient depends on how the relaxation time changes with energy, and not on its length. The second set of values has scattering in proportion to the density of states, which in doped crystals missed measurements by more, nearly always falling short, and sometimes had the wrong sign. Among undoped semimetals it had the measured sign in CoSi, NbP, NbAs, TaAs and ScAs, but on r²SCAN's bands not in Fe₂VAl.", "Doping only moves the Fermi level in the static crystal's bands, which is crude at 10²¹ per cm³. Phonon drag and polarons are left out, and whether the crystal can be so doped or so heated isn't calculated."], "caution": "Some of these results are doubtful; see the notes after them.", "values": {"seebeck_coefficient_microvolt_per_K": null}, "structure": {"cell": {"a": 3.734}, "sites": [["Cu", "3c", 0, 0.5, 0.5], ["Au", "1a", 0, 0, 0]], "relaxed_in": "r²SCAN", "starting_structure": "a measured one from the Crystallography Open Database"}, "ground_state": {"method": "r²SCAN", "program": "dft", "energy_above_hull_meV_per_atom": 0, "magnetic_order": "none"}, "notes_on_the_results": {"notes": ["The interpolation misses further points by about 18 meV, which is more than our check allows. So the figures are only a guide, and aren't counted as this crystal's values.", "The undoped crystal's own electrons and holes change the coefficient by 10 μV/K or more up to 10²¹ per cm³ at 300 K, up to 10²¹ at 600 K and up to 10²¹ at 900 K, and the second set's often at heavier doping and lower temperature too. Those values, of which some even have their sign reversed, hang on the overlap, and on giving electrons and holes the same relaxation time. r²SCAN can close a real gap.", "The bands have an overlap of 1.94 eV, against an overlap of 2.40 eV without spin–orbit coupling. A narrow gap or an overlap can change much with the method, and these results with it.", "Within 0.3 eV of their top, the valence bands have maxima at a point near k = (0.19, 0.19, 0.19) (8 valleys) and at Γ (one valley, 0.29 eV lower). Here k is in the reciprocal axes of the conventional cell. Valleys with a barrier of under 15 meV between them count as one.", "BoltzTraP2 interpolated the bands from 690 k-points that symmetry leaves distinct, and misses further points in and around the overlap by about 18 meV.", "If the real crystal has a gap, even HSE06 may leave it too narrow or closed, since the structure was relaxed without one, which can move the bonds that set it.", "The undoped values hang on the overlap, and the coefficient above all on the assumption that electrons and holes have the same relaxation time.", "No doping that was calculated gives the coefficient the carriers' own sign, so they have no power factor."]}, "run_times": {"this_property": ["r²SCAN+SOC single point with band energies (4 atoms, 11×11×11 k-mesh, bands at 40 k-points): 13 s on 4 vCPUs (AMD EPYC).", "r²SCAN+SOC single point with band energies, 3 runs (4 atoms, 11×11×11 k-mesh): from 9 s (bands at 179 k-points) to 10 s (bands at 251 k-points) on 16 vCPUs (AMD EPYC), summing to 28 s.", "BoltzTraP2, band interpolation and Boltzmann transport (4 atoms, 12 bands, 690 irreducible k-points): 36 s on 4 vCPUs (Intel Xeon).", "BoltzTraP2, band interpolation and search for valleys (4 atoms, 12 bands, 690 irreducible k-points): 30 s on 4 vCPUs (Intel Xeon).", "Together these used 13 vCPU-minutes."]}}